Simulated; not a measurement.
{"series": "Ions by the loss of NEt2 from Sn(NEt2)X3, in the gas", "what_changes": "the ligand X", "about": "These values are gathered from the members' own records, and the series may have further members that aren't given here. A pair of members is compared in the methods that have both. The methods disagree on it if two put it in opposite orders, each by more than any stated margin, and it's otherwise too close to tell if one is within that margin. Signs are counted likewise. A percentage is null where the mean size is within the margin. Agreement between methods doesn't show that they're right.", "quantities": [{"quantity": "the threshold at 0 K of dissociative attachment, with the electron on what is lost, in eV", "methods_and_checks": ["A threshold is the least energy that an electron has to bring for the parts at rest, with no barrier or resonance calculated, and a negative one means that the step gives out energy. Single points in PySCF, in a triple-zeta basis with diffuse functions (quadruple zeta for CCSD(T)), on ωB97X-D3(BJ) structures, with a shared spin–orbit shift and, unless the value is vertical, zero-point energy. A member may never have been made. Each ion has the lowest form that any start reached. Other isomers weren't searched for, and may lie lower. Thresholds of attachment aren't checked against measurements."], "members": [{"member": "e⁻ + SnH3(NEt2) → SnH3 + NEt2⁻ (X = H)", "ωB97M-V": 1.83, "PBE0-D3(BJ)": 1.79, "r²SCAN-D4": 1.62, "B2GP-PLYP-D3(BJ)": 1.91, "CCSD(T)": 1.89}, {"member": "e⁻ + SnMe3(NEt2) → SnMe3 + NEt2⁻ (X = Me)", "ωB97M-V": 2.04, "PBE0-D3(BJ)": 1.96, "r²SCAN-D4": 1.79, "B2GP-PLYP-D3(BJ)": 2.08}, {"member": "e⁻ + SnCl3(NEt2) → SnCl3 + NEt2⁻ (X = Cl)", "ωB97M-V": 1.87, "PBE0-D3(BJ)": 1.79, "r²SCAN-D4": 1.61, "B2GP-PLYP-D3(BJ)": 1.93}], "agreement": {"margin": 0.05, "all methods": {"on_each_member's_sign": {"agree": 3, "disagree": 0}, "on_each_pair's_order": {"agree": 2, "disagree": 0, "too_close_to_tell": 1}}, "PBE0-D3(BJ) against ωB97M-V": {"on_each_member's_sign": {"agree": 3, "disagree": 0}, "on_each_pair's_order": {"agree": 2, "disagree": 0, "too_close_to_tell": 1}, "mean_difference": -0.0667, "mean_absolute_difference_as_percent_of_the_mean_size": 3.5, "mean_absolute_difference_in_changes_between_members_as_percent_of_their_mean_size": 19.0}, "r²SCAN-D4 against ωB97M-V": {"on_each_member's_sign": {"agree": 3, "disagree": 0}, "on_each_pair's_order": {"agree": 2, "disagree": 0, "too_close_to_tell": 1}, "mean_difference": -0.24, "mean_absolute_difference_as_percent_of_the_mean_size": 12.5, "mean_absolute_difference_in_changes_between_members_as_percent_of_their_mean_size": 23.8}, "B2GP-PLYP-D3(BJ) against ωB97M-V": {"on_each_member's_sign": {"agree": 3, "disagree": 0}, "on_each_pair's_order": {"agree": 2, "disagree": 0, "too_close_to_tell": 1}, "mean_difference": 0.06, "mean_absolute_difference_as_percent_of_the_mean_size": 3.1, "mean_absolute_difference_in_changes_between_members_as_percent_of_their_mean_size": 19.0}}}, {"quantity": "the threshold at 0 K of dissociative ionisation, in eV", "methods_and_checks": ["A threshold is the least energy that an electron has to bring for the parts at rest, with no barrier or resonance calculated, and a negative one means that the step gives out energy. Single points in PySCF, in a triple-zeta basis with diffuse functions (quadruple zeta for CCSD(T)), on ωB97X-D3(BJ) structures, with a shared spin–orbit shift and, unless the value is vertical, zero-point energy. A member may never have been made. Each ion has the lowest form that any start reached. Other isomers weren't searched for, and may lie lower. The check that follows covers only the members that are marked as within it. On 16 measured thresholds of dissociative ionisation (of halomethanes, three hydrides and three carbonyls), ωB97M-V is off by a mean of 0.25 eV (2.1%), which passes the limit of 3% that was set beforehand, as do its trends."], "members": [{"member": "e⁻ + SnH3(NEt2) → SnH3⁺ + NEt2 + 2 e⁻ (X = H)", "ωB97M-V": 10.06, "PBE0-D3(BJ)": 10.0, "r²SCAN-D4": 9.97, "B2GP-PLYP-D3(BJ)": 10.14, "CCSD(T)": 10.24}, {"member": "e⁻ + SnMe3(NEt2) → SnMe3⁺ + NEt2 + 2 e⁻ (X = Me)", "ωB97M-V": 9.0, "PBE0-D3(BJ)": 8.83, "r²SCAN-D4": 8.79, "B2GP-PLYP-D3(BJ)": 9.04}, {"member": "e⁻ + SnCl3(NEt2) → SnCl3⁺ + NEt2 + 2 e⁻ (X = Cl)", "ωB97M-V": 11.2, "PBE0-D3(BJ)": 11.06, "r²SCAN-D4": 10.99, "B2GP-PLYP-D3(BJ)": 11.28}], "agreement": {"margin": 0.05, "all methods": {"on_each_member's_sign": {"agree": 3, "disagree": 0}, "on_each_pair's_order": {"agree": 3, "disagree": 0}}, "PBE0-D3(BJ) against ωB97M-V": {"on_each_member's_sign": {"agree": 3, "disagree": 0}, "on_each_pair's_order": {"agree": 3, "disagree": 0}, "mean_difference": -0.123, "mean_absolute_difference_as_percent_of_the_mean_size": 1.2, "mean_absolute_difference_in_changes_between_members_as_percent_of_their_mean_size": 5.0}, "r²SCAN-D4 against ωB97M-V": {"on_each_member's_sign": {"agree": 3, "disagree": 0}, "on_each_pair's_order": {"agree": 3, "disagree": 0}, "mean_difference": -0.17, "mean_absolute_difference_as_percent_of_the_mean_size": 1.7, "mean_absolute_difference_in_changes_between_members_as_percent_of_their_mean_size": 5.5}, "B2GP-PLYP-D3(BJ) against ωB97M-V": {"on_each_member's_sign": {"agree": 3, "disagree": 0}, "on_each_pair's_order": {"agree": 3, "disagree": 0}, "mean_difference": 0.0667, "mean_absolute_difference_as_percent_of_the_mean_size": 0.7, "mean_absolute_difference_in_changes_between_members_as_percent_of_their_mean_size": 1.8}}}, {"quantity": "the threshold at 0 K of dissociative attachment, with the electron on what remains, in eV", "methods_and_checks": ["A threshold is the least energy that an electron has to bring for the parts at rest, with no barrier or resonance calculated, and a negative one means that the step gives out energy. Single points in PySCF, in a triple-zeta basis with diffuse functions (quadruple zeta for CCSD(T)), on ωB97X-D3(BJ) structures, with a shared spin–orbit shift and, unless the value is vertical, zero-point energy. A member may never have been made. Each ion has the lowest form that any start reached. Other isomers weren't searched for, and may lie lower. Thresholds of attachment aren't checked against measurements."], "members": [{"member": "e⁻ + SnH3(NEt2) → SnH3⁻ + NEt2 (X = H)", "ωB97M-V": 0.64, "PBE0-D3(BJ)": 0.54, "r²SCAN-D4": 0.38, "B2GP-PLYP-D3(BJ)": 0.76, "CCSD(T)": 0.73}, {"member": "e⁻ + SnMe3(NEt2) → SnMe3⁻ + NEt2 (X = Me)", "ωB97M-V": 1.14, "PBE0-D3(BJ)": 1.06, "r²SCAN-D4": 0.87, "B2GP-PLYP-D3(BJ)": 1.18}, {"member": "e⁻ + SnCl3(NEt2) → SnCl3⁻ + NEt2 (X = Cl)", "ωB97M-V": -1.56, "PBE0-D3(BJ)": -1.62, "r²SCAN-D4": -1.76, "B2GP-PLYP-D3(BJ)": -1.53}], "agreement": {"margin": 0.05, "all methods": {"on_each_member's_sign": {"agree": 3, "disagree": 0}, "on_each_pair's_order": {"agree": 3, "disagree": 0}}, "PBE0-D3(BJ) against ωB97M-V": {"on_each_member's_sign": {"agree": 3, "disagree": 0}, "on_each_pair's_order": {"agree": 3, "disagree": 0}, "mean_difference": -0.08, "mean_absolute_difference_as_percent_of_the_mean_size": 7.2, "mean_absolute_difference_in_changes_between_members_as_percent_of_their_mean_size": 1.5}, "r²SCAN-D4 against ωB97M-V": {"on_each_member's_sign": {"agree": 3, "disagree": 0}, "on_each_pair's_order": {"agree": 3, "disagree": 0}, "mean_difference": -0.243, "mean_absolute_difference_as_percent_of_the_mean_size": 21.9, "mean_absolute_difference_in_changes_between_members_as_percent_of_their_mean_size": 2.6}, "B2GP-PLYP-D3(BJ) against ωB97M-V": {"on_each_member's_sign": {"agree": 3, "disagree": 0}, "on_each_pair's_order": {"agree": 3, "disagree": 0}, "mean_difference": 0.0633, "mean_absolute_difference_as_percent_of_the_mean_size": 5.7, "mean_absolute_difference_in_changes_between_members_as_percent_of_their_mean_size": 3.3}}}]}